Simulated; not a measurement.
{"formula": "Ir2FeAl", "space_group": "P4/mmm", "property": "optical response and colour of a metal", "method": {"name": "r²SCAN", "program": "dft", "known_error": "In our tests on 21 metals, its reflectance near 633 nm missed the measured one by 4 percentage points in the median, but by 19 to 28 in copper, TiN and AuAl₂, and in an earlier test by 38 in VN."}, "notes": ["The spectrum is that of independent particles, without local fields or spin–orbit coupling. The free electrons' damping isn't calculated, but taken as 0.1 eV. The transitions between bands are smeared by 0.1 eV, and their lifetimes, which would smooth peaks and dips, are left out.", "A reflectance is a flat surface's at normal incidence, and the colour is that of its mirror reflection in daylight. They and ε are means over polarisations. The film is free-standing and has that mean ε, and the sunlight is AM1.5G. The sphere is far smaller than the wavelength, and a value for a range is a mean over photon energy. The dip is the lowest clear local minimum from 390 to 750 nm, and its place is only rough.", "These are the figures of the magnetic order that is given, and can change much with that order. The plasma energy and colour can be far off if the moments are false.", "The lowest plasmon is taken as the first energy at which ε₁ rises through zero with an ε₂ under 2, or under 5 if that zero is sharp. The strongest peak of energy loss can lie far higher. Over 8 eV ε₁ often grazes zero, so the plasmon can be many eV wide, and another zero could have counted. Its energy hasn't been tested against measurement.", "The remaining notes are on the crystal's structure and ground state.", "r²SCAN can give a metal moments that are too large, or that the real one lacks, and can choose the wrong order."], "values": {"unscreened_plasma_energy_of_free_electrons_eV": 2.28, "least_unscreened_plasma_energy_over_polarisations_eV": 0.7, "polarisation_of_plasmon_and_onset": "across c", "lowest_plasmon_eV": 20.62, "interband_onset_eV": null, "reflectance_percent": {"450 nm": 52, "550 nm": 56, "633 nm": 56, "650 nm": 55}, "permittivity_at_633_nm": {"ε1": 13, "ε2": 30}, "dip_in_reflectance": {"wavelength_nm": 470, "reflectance_percent": 52}, "interband_ε2": {"0.5 eV": 27, "0.75 eV": 20, "1 eV": 30, "1.25 eV": 35, "1.5 eV": 28, "2 eV": 30, "3 eV": 22, "5 eV": 8.9}, "colour_CIELAB": {"L*": 79, "a*": 0, "b*": 3, "C*": 3}, "sunlight_absorbed_by_an_opaque_piece_percent": 45, "daylight_through_a_10_nm_film_percent": 16, "width_of_hyperbolic_range_eV": 0.0, "absorption_of_a_small_sphere_in_water_um2_per_um3": {"400 to 700 nm": 9.6, "700 to 1350 nm": 3.2}, "mean_interband_ε2_from_800_to_2500_nm": 28}, "structure": {"cell": {"a": 4.261, "c": 2.958}, "sites": [["Ir", "2e", 0, 0.5, 0.5], ["Fe", "1a", 0, 0, 0], ["Al", "1c", 0.5, 0.5, 0]], "relaxed_in": "r²SCAN", "starting_structure": "a calculated one from the Alexandria database"}, "ground_state": {"method": "r²SCAN", "program": "dft", "energy_above_hull_meV_per_atom": 0, "magnetic_order": "antiferromagnetic"}, "notes_on_the_results": {"notes": ["The free electrons' plasma energy is 2.28 eV (2.8 across c and 0.7 along c). The plasmon is given for light polarised across c, where the crystal conducts best. That polarisation's ε₁ first rises through zero at 0.54 eV, but with an ε₂ of 38 that is too damped to count as a plasmon. The lowest zero that is sharp, or has little loss, is the plasmon at 20.62 eV.", "Up to 8 eV, the mean ε₂ of the transitions between bands has a local peak of 36 at 1.2 eV. For light polarised across c, the ε₂ of the transitions between bands is already over 1 at 0.3 eV, the lowest energy that is looked at, so no onset is given. A clear window, in which it stays under 1 just above the plasmon, is looked for only where the plasmon lies under 5 eV.", "At 633 nm, depending on the polarisation, it reflects 56% across c and 54% along c, a contrast of 2 points.", "The absorption of a small sphere of it in water has no strong, clear peak between 0.5 and 5 eV, but rises to 59 μm² per μm³ by 5 eV. The sphere's plasmon needs ε₁ near −3.5 and a small ε₂.", "From 6.45 eV to 6.99 eV, ε₁ is negative for one polarisation and positive for another, and that is the widest of several such stretches. But to count as hyperbolic it has to be larger in size than ε₂ in both, and no such range is 0.05 eV wide. Within that stretch it comes nearest at 6.64 eV, where ε is −1.0 + 6.5i across c and 1.0 + 5.1i along c.", "The remaining notes are on the crystal's structure and ground state.", "Spin–orbit coupling takes the ground state's density of states at the Fermi level from 0.36 to 0.20 per eV per atom."]}, "run_times": {"this_property": ["r²SCAN single point with independent-particle optics (8 atoms, 768 k-points, 384-point k-mesh for the optics, 120 bands, k·p interpolation between the k-points, spin-polarised): 2.6 min on 4 vCPUs (AMD EPYC)."]}}